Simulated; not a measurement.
{"formula": "ThPN3", "space_group": "Cmcm", "property": "relaxed structure and formation energy", "method": {"name": "r²SCAN", "program": "our DFT code", "known_error": "On compounds other than oxides and halides in our tests, it missed measured formation enthalpies by 0.06 eV per atom and volumes by 1.6% on average. Its competing phases and elements may have used any of our builds. Put on one zero, their energies agreed within 0.13 meV per atom in nine of ten, but about one magnetic run in fifty ended in another state."}, "notes": ["A learned potential took the relaxation's first steps, and DFT finished it. No distortion of lower symmetry was looked for, except any that an order of spins or orbitals brings, so the crystal may be unstable against one.", "The values with spin–orbit coupling rest on a further run, with no atom moved. All the others leave it out. In our tests on ThN and ThTe, the coupling raised the formation energy by 0.01 eV per atom in our DFT code, but by 0.06 and 0.03 in VASP.", "The hull is built from a list of measured and predicted phases of these elements, in the same method. Most of those were relaxed by a learned potential and then loosely by DFT, which in a few left the potential's cell as it was.", "In our tests the cohesive energies of Th to Cm missed by up to 1 eV per atom.", "A label such as Th1 counts that element's sites, in the structure's order.", "The formation energy is relative to fcc Th, black P (measured enthalpies usually start from red P or else from white P, which lies higher) and N₂ molecules.", "Thorium has no stable isotope, so this crystal is radioactive.", "The gap in r²SCAN is typically 20 to 30% too narrow, by our tests."], "structure": {"cell": {"a": 12.206, "b": 7.04, "c": 9.697}, "sites": [["Th", "4a", 0, 0, 0], ["Th", "8e", 0.3288, 0, 0], ["P", "4c", 0, 0.4169, 0.25], ["P", "8g", 0.1236, 0.789, 0.25], ["N", "4c", 0, 0.8869, 0.25], ["N", "8f", 0, 0.3119, 0.1027], ["N", "8g", 0.1112, 0.5542, 0.25], ["N", "16h", 0.1764, 0.1575, 0.6037]], "relaxed_in": "r²SCAN", "before_relaxation": {"source": "a guess, made by putting other elements into another crystal's structure, and relaxing or resizing it with learned potentials", "space_group": "Cmcm", "cell": {"a": 12.242, "b": 7.055, "c": 9.71}, "sites": [["Th", "4a", 0, 0, 0], ["Th", "8e", 0.3289, 0, 0], ["P", "4c", 0, 0.4188, 0.25], ["P", "8g", 0.1231, 0.7886, 0.25], ["N", "4c", 0, 0.8867, 0.25], ["N", "8f", 0, 0.3135, 0.1029], ["N", "8g", 0.1111, 0.5545, 0.25], ["N", "16h", 0.1762, 0.1576, 0.6045]]}}, "values": {"formation_energy_eV_per_atom": -1.52, "energy_above_hull_meV_per_atom": 0, "cohesive_energy_eV_per_atom": 6.26, "band_gap_eV": 3.46, "gap_is_direct": false, "least_direct_gap_eV": 3.63, "density_g_per_cm3": 7.29, "volume_Å3_per_atom": 13.89, "magnetic_order": "none", "formation_energy_with_spin_orbit_eV_per_atom": -1.519, "band_gap_with_spin_orbit_eV": 3.46, "least_direct_gap_with_spin_orbit_eV": 3.63, "dimensions_of_bonding": 3, "is_polar": false, "nearest_neighbours_Å": {"P–N": 1.6, "Th–N": 2.39}, "neighbours": {"Th1 and Th2": "8 N at 2.39 to 2.67 Å", "P1 and P2": "4 N at 1.60 to 1.67 Å", "N1 and N3": "2 P at 1.66 to 1.67 Å (131° apart) and 2 Th at 2.55 to 2.56 Å", "N2 and N4": "1 P at 1.60 to 1.61 Å and 3 Th at 2.39 to 2.67 Å"}, "lowest_mixture_of_other_formulas": [{"formula": "Th3PN6", "space_group": "Cmc2_1", "share_of_atoms": 0.571, "formation_energy_eV_per_atom": -1.5, "structure_is_from": "Alexandria"}, {"formula": "P3N5", "space_group": "C2/c", "share_of_atoms": 0.229, "formation_energy_eV_per_atom": -0.421, "structure_is_from": "the Materials Project"}, {"formula": "ThP2N4", "space_group": "C2", "share_of_atoms": 0.2, "formation_energy_eV_per_atom": -0.95, "structure_is_from": "Alexandria"}], "energy_above_that_mixture_meV_per_atom": -376}, "notes_on_the_results": {"notes": ["Through its 8 N, each Th shares edges with 6 Th and 4 P, and corners with 2 Th and 2 P. Through its 4 N, each P shares edges with 4 Th, and corners with 2 Th and 2 P (P–N–P 131°).", "Another structure of this formula, one from OQMD in space group P2_1/m, lies 356 meV per atom above the crystal.", "The relaxed crystal is itself among the listed phases, one built by analogy with a form of NpPN₃.", "No moments survive from a start with parallel spins.", "The band gap is indirect, from Γ to a point near k = (0.04, 0.54, 0.04). The least direct gap lies at a point near k = (1, 0.29, 0). Here k is in the reciprocal axes of the conventional cell."]}, "run_times": {"relaxation_and_ground_state": ["The learned potential PET-MAD, first guess at the structure, which DFT may not use (30 atoms): 12 s on 4 vCPUs (AMD EPYC).", "Our DFT code, r²SCAN single point, 2 runs (30 atoms): 14 s (18 k-points) and 62 s (24 k-points, spin-polarised) on 4 vCPUs (Intel Xeon).", "Our DFT code, r²SCAN single point (30 atoms, 96 k-points): 15 s on 16 vCPUs (Intel Xeon).", "Our DFT code, r²SCAN relaxation (30 atoms, 24 k-points, 5 steps): 15 s on 16 vCPUs (Intel Xeon).", "Our DFT code, r²SCAN single point with band energies, 3 runs (30 atoms, 24 k-points): from 11 s (bands at 28 k-points) to 17 s (bands at 45 k-points) on 16 vCPUs (Intel Xeon), summing to 41 s.", "Our DFT code, r²SCAN+SOC single point with band energies (30 atoms, 18 k-points, bands at 12 k-points): 35 s on 16 vCPUs (Intel Xeon).", "Together these used 34 vCPU-minutes."]}}